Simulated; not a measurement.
{"title": "GeHCl leaving (*Ge)GeHCl₂, on Ge(111), with one H on each top Ge atom", "sort": "elimination of a divalent product", "process": "chemical etching, by neutral molecules or atoms in a vacuum, with no ions, light or solvent", "equation": "(*Ge)GeHCl₂ → *GeCl + GeHCl(g)", "notation": "A star marks an atom that is bound to the rest of the solid, a dot a dangling bond, and (g) one molecule or atom in the gas.", "surface": "Ge(111), with one H on each top Ge atom. In place of one H, a further Ge atom with H, Cl and Cl was bound to the surface.", "series": [{"series": "A surface atom hands back one end group and leaves with two (the surface: Ge(111), with one H on each top Ge atom; the site: 1; the atom's end groups: HCl₂; the atom's bonds to the solid: 1; the added atom: Ge)", "what_changes": "the group that moves", "here": "Cl"}, {"series": "A surface atom hands back one end group and leaves with two (the surface: Ge(111), with one H on each top Ge atom; the site: 1; the atom's bonds to the solid: 1; the added atom: Ge; the group that moves: Cl)", "what_changes": "the atom's end groups", "here": "HCl₂"}, {"series": "A surface atom hands back one end group and leaves with two (the surface: Ge(111), with one H on each top Ge atom; the site: 1; the atom's end groups: HX₂; the atom's bonds to the solid: 1; the added atom: Ge; the group that moves: X)", "what_changes": "the halogen X", "here": "Cl"}], "method": {"slab": "The slab was cut from the bulk crystal, with 3 bilayers and an H-capped back. The lowest bilayer and its H are held. For this record DFT relaxed all but the 27 held atoms of the slab's 75 (Ge₅₅H₁₈Cl₂), in a periodic cell of 12.00 by 12.00 Å at 120° (1.25 nm²) that is 27.5 Å high. The cell's sides and the held atoms' places were set beforehand, with our DFT code, another plane-wave PAW code.", "dft": "Plane-wave PAW DFT in VASP 6.6.1, with a cutoff of 500 eV, a 2×2 mesh of k-points shifted from Γ by 0.5 and 0.5 of a step, Gaussian smearing of 0.01 eV and a dipole correction. Each gas is one molecule in a box, at the same cutoff. The PAW datasets are VASP's Cl_h, Ge_GW, Ge_d and H_GW, whose projectors are applied in real space on slabs. Of an element's two, the one with the d shell as valence is for its atoms in the bonds that the search named, those that leave, those bound to N, O or F before the step, and a gas's. Structures were converged on r²SCAN+rVV10's own forces, to 0.045 eV/Å unless a doubt says otherwise, by our optimiser, in which a learned potential only chooses the next point. A few later relaxations took BFGS steps instead. Each energy is then a single point from a fresh start, with its total moment held at a whole number. Where a closed shell on a slab had orbitals that polarise easily, or a narrow gap, a start with opposed moments was tried too, and a triplet if that won, if the gap was narrow or, in r²SCAN+rVV10, if one atom had filled and empty levels close together. A molecule with a small gap was tried at other total moments. Other methods began from r²SCAN+rVV10's moments, and on a slab kept an open shell's total. The lowest state is given, and that search can miss a lower one. The values in HSE06-D3(BJ), rev-vdW-DF2 and RPBE are such single points on r²SCAN+rVV10's structures, and not those methods' own minima or saddles. RPBE has no dispersion term, so can put a state that dispersion binds, as it does a large adsorbed molecule, far too high. Short launches in RPBE start each run, seed its spins, and print the charges of r²SCAN+rVV10's orbitals, which they then hold still. Their energies and forces, of which VASP can warn, aren't used. HSE06's exact exchange is on VASP's coarser grid (PRECFOCK = Fast), which by an estimate puts about 1% of such cases off by 0.02 to 0.05 eV, or over 10% of a small value.", "search": "Paths were searched with the potential PET-MAD (PET-MAD-S 1.6, learned from r²SCAN without spin), with D3(BJ) added. From 2 choices of reacting atoms it relaxed 107 poses with the bonds half made, tried to climb from 13 of them to saddles, and drove the bonds from 10 other starts, and found 11 paths, repeats included. 4 of the lowest paths were then tried in DFT. The record gives the lowest, preferring those without side reactions. Each saddle has a negative curvature in DFT, and was followed down on both sides. A lower path, or another reaction altogether, may exist. Beside those counts, a second search from 29 new starts, with another learned potential, offered DFT two further paths. The lowest product was also sought by a second search, from new starts.", "clusters": "A value “on a cluster” is the slab's in HSE06-D3(BJ), plus the named method's less HSE06-D3(BJ)'s on H12Cl2Ge6, which is cut from each structure around the reacting atoms, with H on its 10 cut bonds. A gas is its own cluster. Those runs are PySCF's, all-electron and scalar-relativistic (X2C), with density fitting and no counterpoise correction. The functionals are in x2c-TZVPPall with added diffuse functions, and the VV10 and rVV10 terms are evaluated on densities that were converged without them. Whatever the cluster leaves out, such as most of a molecule's binding by dispersion, stays the hybrid's. As a test of the cut, the change from r²SCAN+rVV10 to HSE06-D3(BJ) in the barrier differs by 0.03 eV between cluster and slab, or 2% of that value. In six steps of deposition, ωB97M-V's values on a cluster lay a mean 0.07 eV (6%) from its values on the whole slab in our DFT code, mostly binding more, and 0.19 eV (25%) for one adsorption.", "zero_point_terms": "They are harmonic, from the vibrations of 8 atoms at and around the reacting bonds, with all the others held. DFT's are from central differences of 0.03 Å, which soften the turning of an X–H, so that a free H₂'s or HF's reads up to about 200i cm⁻¹. "}, "known_errors": ["Against seven measured activation energies of eliminations from silanes, halodisilanes and germanes in the gas, r²SCAN+rVV10 with zero-point terms was off by 0.18 eV on average (8%), and missed our mark on the changes between like reactions (0.28 eV off, or about 100% of their mean size). On those molecules ωB97M-V (7%) and CCSD(T) (5%) met our marks. Taking SiF₂, SiCl₂, GeCl₂ or GeBr₂ out of a whole dimer on a perfect (100) terrace needed about twice the energy that their measured desorption temperatures imply (2.1 eV or 93% more, for an assumed prefactor of 10¹⁴ per second), which missed our mark, so a real face probably loses them by another route. These checks, and any counts of repeated searches, are from calculations in our DFT code, another code. The quickest 26 of 28 steps that were searched afresh in both codes had the same sort of outcome, though in one a search found only a part of the path. Their r²SCAN+rVV10 barriers and other energies differed by a mean 0.018 eV (under 2%), and by at most 0.05 eV but for two reaction energies (0.13 and 0.28 eV), whose searches probably found different products. The other 2 weren't compared.", "In a random 44 steps with a whole barrier, a harder search from another seed moved that by a mean 0.04 eV (3%), and lowered no highest saddle by over 0.05 eV, but in two it found only a barrier 0.3 or 0.5 eV (5 or 48%) higher. Of eight with a partial or stray path, it lowered one by 1.05 eV (75% of those barriers' mean). Of 11 with no barrier, it gave a saddle in one. ", "Energies are electronic ones, extrapolated to no smearing, with no zero-point, thermal or entropy terms and no spin–orbit coupling. They hold for this slab and coverage, and the slab's size wasn't varied for this case."], "doubts": ["Some of these results are doubtful; see the notes after them."], "reacting_bonds": {"mechanism_searched": "The reacting Ge atom hands Cl to the Ge atom below it, and leaves.", "site_and_mechanism": "directly", "bonds_to_form": ["Ge46–Cl75"], "bonds_to_break": ["Ge72–Cl75", "Ge72–Ge46"]}, "outcome": "Two saddles were found on the path. The step's largest rise is from the surface before the step to the products apart.", "values": [{"quantity": "barrier", "definition": "The energy of saddle 2 less that of the surface before the step. It's the path's largest rise from a minimum to a later saddle. Each method takes its own largest such value, among the sound states that it calculated, so in HSE06-D3(BJ), RPBE and ωB97M-V on a cluster it's from the surface before the step to saddle 1.", "eV": {"r²SCAN+rVV10": 1.42, "HSE06-D3(BJ)": 1.44, "rev-vdW-DF2": 1.13, "RPBE": 1.26, "ωB97M-V on a cluster": 1.42}}, {"quantity": "reverse barrier", "definition": "The energy of saddle 2 less that of intermediate 2. It's the largest such rise on the way back from the path's end. Each method takes its own largest such value, among the sound states that it calculated, so in HSE06-D3(BJ), RPBE and ωB97M-V on a cluster it's from intermediate 2 to saddle 1.", "eV": {"r²SCAN+rVV10": 0.41, "HSE06-D3(BJ)": 0.42, "rev-vdW-DF2": 0.37, "RPBE": 0.39, "ωB97M-V on a cluster": 0.45}}, {"quantity": "largest rise", "definition": "Each method's own largest rise from one state to a later one, between the reactants and the products, among the states that it calculated. In r²SCAN+rVV10 it's from the surface before the step to the products apart.", "eV": {"r²SCAN+rVV10": 1.78, "HSE06-D3(BJ)": 1.88, "rev-vdW-DF2": 1.5, "RPBE": 1.26, "ωB97M-V on a cluster": 1.65}}, {"quantity": "reaction energy", "definition": "The energy of the products apart less that of the surface before the step. It's negative where the step releases energy. The surface after is the lowest of 2 relaxed forms.", "eV": {"r²SCAN+rVV10": 1.78, "HSE06-D3(BJ)": 1.88, "rev-vdW-DF2": 1.5, "RPBE": 0.96, "ωB97M-V on a cluster": 1.65}}, {"quantity": "reaction energy before anything leaves", "definition": "The energy of the path's end less that of the surface before the step. In r²SCAN+rVV10 the path's end lies 0.20 eV above the lowest adsorbed product found.", "eV": {"r²SCAN+rVV10": 1.2, "HSE06-D3(BJ)": 1.19, "rev-vdW-DF2": 0.96, "RPBE": 0.97, "ωB97M-V on a cluster": 1.11}}, {"quantity": "desorption energy of what leaves", "definition": "The energy of the products apart less that of the path's end. It includes the surface's relaxation afterwards, and no barrier to it was searched for. In r²SCAN+rVV10 the path's end lies 0.20 eV above the lowest adsorbed product found.", "eV": {"r²SCAN+rVV10": 0.58, "HSE06-D3(BJ)": 0.69, "rev-vdW-DF2": 0.54, "RPBE": -0.01, "ωB97M-V on a cluster": 0.54}}, {"quantity": "reaction energy to the lowest adsorbed product found", "definition": "The energy of a lower form of the path's end less that of the surface before the step. It's the same as intermediate 2. The atoms that are to leave lie up to 2.8 Å from their places at the path's end, and the others up to 0.4 Å. No bond's length differs by over 15%.", "eV": {"r²SCAN+rVV10": 1.0, "HSE06-D3(BJ)": 1.02, "rev-vdW-DF2": 0.75, "RPBE": 0.86}}, {"quantity": "desorption energy from the lowest adsorbed product found", "definition": "The energy of the products apart less that of this adsorbed product. It includes the surface's relaxation afterwards, and no barrier to it was searched for. It ends at the path's own surface after the step.", "eV": {"r²SCAN+rVV10": 0.78, "HSE06-D3(BJ)": 0.87, "rev-vdW-DF2": 0.75, "RPBE": 0.1}}], "notes": ["Where two minima follow each other on the path, the saddle between them wasn't located. They can differ in conformation or in bonding.", "A separate search over sites and conformers found no product of this equation alone that lies more than 0.05 eV below this path's.", "The first search's path had its top at +1.42 eV from the surface before the step in r²SCAN+rVV10, and a saddle at which none of the step's bonds was clearly changing. So the search was repeated from another seed. That gave a path whose saddles and end reach +1.42 eV, and whose reaction energy, with any further reactions, is +1.78 eV. It was less sound or not clearly better, so this record gives the first. The first's reaction energy is +1.78 eV."], "states": {"about": "All of these are r²SCAN+rVV10's, unless a key names another method. An atom's number is its place in the cell, and a bonded neighbour is any atom within about 1.3 times the sum of the covalent radii, which at a saddle can be a mere contact. Energies count from the surface before the step, with any arriving gas far away. An imaginary wavenumber is from DFT's curvature along a direction that the optimiser's model gave, so its size is roughly a lower limit. Stiff vibrations are the harmonic ones above 1300 cm⁻¹, of the atoms around the reacting bonds alone. A slab's gap and edges are those of the whole thin slab at its k-points, surface states and underside included, so they aren't the material's own. Those points omit Γ, so they can overstate even the slab's gap, and serve only to compare states. Where a molecule has no bound empty level, its LUMO is a state of its box. The dipole is the whole cell's, and is positive where its positive end is on top. Bader's charges are left out where their basins were doubtful, and on a slab with covalent bonds between like atoms, where their signs can mislead. Hirshfeld's are on another scale, and are usually several times smaller. ", "in_order": [{"state": "the surface before the step", "is": "a minimum", "energy_eV": 0.0, "lengths_Å": {"Ge46–Cl75": 3.77, "Ge72–Cl75": 2.17, "Ge72–Ge46": 2.43}, "stiff_vibrations_per_cm": [2101], "bonded_neighbours_Å": {"Ge46": "Ge72 2.43, Ge39 2.44, Ge40 2.44, Ge37 2.44", "Ge72": "H73 1.53, Cl74 2.17, Cl75 2.17, Ge46 2.43", "Cl75": "Ge72 2.17"}, "hirshfeld_charges_e": {"Ge46": 0.0, "Ge72": 0.27, "Cl75": -0.13}, "gap_eV": {"r²SCAN+rVV10": 1.49, "HSE06-D3(BJ)": 1.82}, "band_edges_from_the_vacuum_eV": {"r²SCAN+rVV10": {"highest_filled": -5.13, "lowest_empty": -3.64}, "HSE06-D3(BJ)": {"highest_filled": -5.32, "lowest_empty": -3.5}}, "dipole_e_Å": -0.3}, {"state": "the path's start", "is": "a minimum", "energy_eV": 0.02, "lengths_Å": {"Ge46–Cl75": 3.8, "Ge72–Cl75": 2.17, "Ge72–Ge46": 2.44}}, {"state": "saddle 1", "is": "a saddle", "energy_eV": 1.37, "lengths_Å": {"Ge46–Cl75": 2.53, "Ge72–Cl75": 2.42, "Ge72–Ge46": 2.81}, "angles_deg": {"Ge72–Cl75–Ge46": 69, "Ge72–Ge46–Cl75": 53}, "stiff_vibrations_per_cm": [1935], "bonded_neighbours_Å": {"Ge46": "Ge40 2.44, Ge37 2.46, Ge39 2.47, Cl75 2.53", "Ge72": "H73 1.57, Cl74 2.21, Cl75 2.42", "Cl75": "Ge72 2.42, Ge46 2.53"}, "hirshfeld_charges_e": {"Ge46": 0.09, "Ge72": 0.2, "Cl75": -0.09}, "gap_eV": {"r²SCAN+rVV10": 1.17, "HSE06-D3(BJ)": 1.53}, "dipole_e_Å": -0.45}, {"state": "intermediate 1", "is": "a minimum", "energy_eV": 1.15, "lengths_Å": {"Ge46–Cl75": 2.29, "Ge72–Cl75": 2.55, "Ge72–Ge46": 3.84}}, {"state": "saddle 2", "is": "a saddle", "energy_eV": 1.42, "lengths_Å": {"Ge46–Cl75": 2.22, "Ge72–Cl75": 3.36, "Ge72–Ge46": 4.89}, "angles_deg": {"Ge72–Cl75–Ge46": 121, "Ge72–Ge46–Cl75": 36}, "stiff_vibrations_per_cm": [1875], "bonded_neighbours_Å": {"Ge46": "Cl75 2.22, Ge40 2.44, Ge37 2.44, Ge39 2.44", "Ge72": "H73 1.59, Cl74 2.22", "Cl75": "Ge46 2.22"}, "hirshfeld_charges_e": {"Ge46": 0.1, "Ge72": 0.26, "Cl75": -0.13}, "gap_eV": {"r²SCAN+rVV10": 1.41, "HSE06-D3(BJ)": 1.81}, "dipole_e_Å": -0.28}, {"state": "intermediate 2", "is": "a minimum", "energy_eV": 1.01, "lengths_Å": {"Ge46–Cl75": 2.2, "Ge72–Cl75": 3.93, "Ge72–Ge46": 4.94}, "stiff_vibrations_per_cm": [1816], "bonded_neighbours_Å": {"Ge46": "Cl75 2.20, Ge37 2.44, Ge40 2.44, Ge39 2.44", "Ge72": "H73 1.60, H64 1.80, Cl74 2.23", "Cl75": "Ge46 2.20"}, "hirshfeld_charges_e": {"Ge46": 0.1, "Ge72": 0.2, "Cl75": -0.14}, "gap_eV": {"r²SCAN+rVV10": 1.49, "HSE06-D3(BJ)": 1.82}, "dipole_e_Å": -0.45, "other_bonds_since_the_reactants": "H64–Ge72 formed"}, {"state": "the path's end", "is": "a minimum", "energy_eV": 1.2, "lengths_Å": {"Ge46–Cl75": 2.19, "Ge72–Cl75": 4.79, "Ge72–Ge46": 5.66}, "stiff_vibrations_per_cm": [1875], "bonded_neighbours_Å": {"Ge46": "Cl75 2.19, Ge40 2.44, Ge37 2.44, Ge39 2.44", "Ge72": "H73 1.59, H64 1.90, Cl74 2.24", "Cl75": "Ge46 2.19"}, "hirshfeld_charges_e": {"Ge46": 0.1, "Ge72": 0.2, "Cl75": -0.14}, "gap_eV": {"r²SCAN+rVV10": 1.48, "HSE06-D3(BJ)": 1.81}, "dipole_e_Å": -0.5, "other_bonds_since_the_reactants": "H64–Ge72 formed"}, {"state": "the surface after the step", "is": "a minimum", "lengths_Å": {"Ge46–Cl75": 2.2}, "bonded_neighbours_Å": {"Ge46": "Cl75 2.20, Ge39 2.44, Ge40 2.44, Ge37 2.44", "Cl75": "Ge46 2.20"}, "hirshfeld_charges_e": {"Ge46": 0.1, "Cl75": -0.16}, "gap_eV": {"r²SCAN+rVV10": 1.49, "HSE06-D3(BJ)": 1.82}, "band_edges_from_the_vacuum_eV": {"r²SCAN+rVV10": {"highest_filled": -4.99, "lowest_empty": -3.5}, "HSE06-D3(BJ)": {"highest_filled": -5.18, "lowest_empty": -3.36}}, "dipole_e_Å": -0.21}, {"state": "the leaving gas", "is": "a molecule of GeHCl", "stiff_vibrations_per_cm": [1875], "bonded_neighbours_Å": {"Ge72": "H73 1.60, Cl74 2.18"}, "hirshfeld_charges_e": {"Ge72": 0.3}, "homo_lumo_gap_eV": {"r²SCAN+rVV10": 2.62, "HSE06-D3(BJ)": 3.39}}]}, "structures": {"about": "Positions in Å of the reacting groups and the atoms that hold them, with the vacuum along +z. The minima and saddles are r²SCAN+rVV10's. The slab is periodic in its plane, so two bonded atoms may be printed a cell apart.", "the path's start": "Ge37 1.98 8.09 14.09; Ge39 4.00 4.59 14.09; Ge40 6.02 8.09 14.04; Ge46 4.01 6.93 14.81; H64 1.99 10.46 16.39; Ge72 4.17 7.00 17.25; H73 5.40 7.66 17.87; Cl74 2.47 8.04 18.10; Cl75 4.10 5.01 18.09", "saddle 1": "Ge37 1.97 8.11 14.10; Ge39 4.01 4.63 14.04; Ge40 6.07 8.12 14.07; Ge46 4.04 6.98 14.80; H64 1.95 10.50 16.40; Ge72 3.91 8.40 17.22; H73 4.87 8.70 18.42; Cl74 2.00 8.22 18.32; Cl75 4.46 6.05 17.11", "saddle 2": "Ge37 1.98 8.09 14.03; Ge39 4.01 4.59 14.07; Ge40 6.04 8.10 14.04; Ge46 4.01 6.94 14.73; H64 2.10 10.31 16.40; Ge72 1.98 9.12 18.62; H73 1.56 7.59 18.76; Cl74 -0.13 9.77 18.40; Cl75 4.00 7.01 16.95", "the path's end": "Ge37 1.98 8.05 14.02; Ge39 4.01 4.59 14.05; Ge40 6.03 8.09 14.05; Ge46 4.01 6.92 14.76; H64 2.04 10.16 16.34; Ge72 2.25 11.33 17.82; H73 2.38 9.88 18.46; Cl74 0.04 11.43 18.11; Cl75 3.98 6.96 16.95"}, "notes_on_the_results": {"doubts": ["Another proposed path, which might be lower, came to nothing in DFT. What was to leave only moved into another bond.", "At saddle 2 none of the step's own bonds is clearly forming or breaking: each is either well beyond a bond's length or little changed by the unstable mode, in which H73 moves most. So it's either a very loose saddle or that of another motion on the way, such as a group's turning. Values that rest on it are this path's, and a better path may lie lower."]}, "run_times": ["relaxations with the learned potential PET-MAD and D3(BJ) (75 atoms): 42 s on 8 vCPUs (AMD EPYC).", "search for the step's paths with the learned potential PET-MAD and D3(BJ), 2 runs (75 atoms): 964 to 1,588 s each on 16 vCPUs (AMD EPYC, Intel Xeon).", "starts for a second search with the learned potential PET-MAD and D3(BJ), 2 runs (75 atoms): 148 to 303 s each on 8 vCPUs (AMD EPYC).", "searches for saddles and their ends with a learned potential, and not DFT, 2 runs (75 atoms): 6 to 12 s each on one shared H100.", "single points on a second search's paths with the learned potential PET-MAD and D3(BJ), 2 runs (75 atoms): 32 to 33 s each on 4 vCPUs (AMD EPYC).", "search for the lowest product with the learned potential PET-MAD and D3(BJ) (75 atoms): 155 s on 16 vCPUs (AMD EPYC).", "first guesses at the step's saddles with the learned potential PET-MAD and D3(BJ) (75 atoms): 183 s on 16 vCPUs (Intel Xeon).", "relaxations with a learned potential, and not DFT (72 atoms): 6 s on one shared H100.", "checks of the proposed structures with the learned potential PET-MAD and D3(BJ) (75 atoms): 27 s on 8 vCPUs (AMD EPYC).", "single points of a molecule or a capped cluster in HSE06-D3(BJ), ωB97M-V, r²SCAN+rVV10, in a triple-zeta basis, in PySCF, 5 runs (20 atoms): 145 to 188 s each on 16 vCPUs (AMD EPYC).", "single points of a molecule or a capped cluster in HSE06-D3(BJ), ωB97M-V, r²SCAN+rVV10, in a triple-zeta basis, in PySCF, 2 runs (3 to 17 atoms): 19 to 167 s each on 8 vCPUs (AMD EPYC)."]}